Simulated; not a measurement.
{"formula": "SiSe2", "space_group": "I4/mcm", "property": "effective masses", "method": {"name": "r²SCAN+rVV10 without spin–orbit coupling or phonons, as the bare bands' conductivity masses, averaged over each edge's carriers at 300 K", "program": "The DFT code and BoltzTraP2 26.3.1", "known_error": "In our tests against HSE06 with spin–orbit coupling, r²SCAN's mean masses were 8% off for the electrons of 12 semiconductors and 13% off for the holes of nine, which were mostly too light."}, "notes": ["A carrier's mass is the harmonic mean over directions.", "The distance to the next band is the least at one k-point, among the states within 0.1 eV of the edge.", "Coordinates of k are in the reciprocal axes of the conventional cell.", "The remaining notes are on the crystal's structure and ground state.", "The gap in r²SCAN+rVV10 is typically 20 to 30% too narrow, by our tests."], "caution": "The crystal's structure or ground state is in some doubt; see the notes after the results.", "values": {"electron_mass_mₑ": 0.58, "electron_masses_by_direction_mₑ": {"in the ab plane": 0.53, "along c": 0.72}, "electron_density_of_states_mass_mₑ": 0.58, "effective_density_of_conduction_states_at_300_K_per_cm3": 1.1e+19, "conduction_bottom_at": "zone-boundary point k = (1, 0, 0)", "distance_to_the_next_conduction_band_eV": 1.56, "hole_mass_mₑ": 1.5, "hole_masses_by_direction_mₑ": {"in the ab plane": 1.7, "along c": 1.3}, "hole_density_of_states_mass_mₑ": 1.5, "effective_density_of_valence_states_at_300_K_per_cm3": 4.7e+19, "valence_top_at": "zone-boundary point k = (1, 0, 0)", "distance_to_the_next_valence_band_eV": 1.55}, "structure": {"cell": {"a": 7.822, "c": 5.91}, "sites": [["Si", "4b", 0, 0.5, 0.25], ["Se", "8h", 0.1573, 0.6573, 0]], "relaxed_in": "r²SCAN+rVV10", "starting_structure": "a calculated one from the Materials Project"}, "ground_state": {"method": "r²SCAN+rVV10", "program": "dft", "energy_above_hull_meV_per_atom": 30, "magnetic_order": "none"}, "notes_on_the_results": {"notes": ["The remaining notes are on the crystal's structure and ground state.", "The crystal lies 30 meV per atom above another structure of this formula, one built by analogy with a form of SiS₂, in space group P2_1/c, whose strongest bonds, judged by their lengths, form layers."]}, "run_times": {"this_property": ["r²SCAN+rVV10 single point with band energies, 3 runs (6 atoms, 45 k-points): from 6 s (bands at 40 k-points) to 13 s (bands at 140 k-points) on 4 vCPUs (AMD EPYC), summing to 27 s.", "r²SCAN+rVV10 single point with band energies, 2 runs (6 atoms, 45 k-points, bands at 320 k-points): 6 to 10 s each on 16 vCPUs (AMD EPYC).", "BoltzTraP2, band interpolation and Boltzmann transport (6 atoms, 2 bands, 200 irreducible k-points): 3 s on 4 vCPUs (AMD EPYC).", "Together these used 6.3 vCPU-minutes."]}}